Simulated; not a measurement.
{"formula": "La8NiIr5", "space_group": "I-4", "property": "relaxed structure and formation energy", "method": {"name": "r²SCAN", "program": "our DFT code", "known_error": "On alloys and other crystals with few anions or none in our tests, it missed measured formation enthalpies by 0.05 eV per atom and volumes by 1.5% on average. Its competing phases and elements may have used any of our builds. Put on one zero, their energies agreed within 0.13 meV per atom in nine of ten, but about one magnetic run in fifty ended in another state."}, "notes": ["A learned potential took the relaxation's first steps, and DFT finished it. No distortion of lower symmetry was looked for, except any that an order of spins or orbitals brings, so the crystal may be unstable against one.", "The values with spin–orbit coupling rest on a further run, with no atom moved. All the others leave it out. In our tests on six compounds, our DFT code and VASP differed by 0.01 eV per atom on average in the coupling's effect on the formation energy.", "The hull is built from a list of measured and predicted phases of these elements, in the same method. Most of those were relaxed by a learned potential and then loosely by DFT, which in a few left the potential's cell as it was.", "In our tests the cohesive energies of 22 transition metals missed by 0.4 eV per atom on average, and a compound carries its elements' errors in proportion.", "The states at the Fermi level are averaged over about 0.1 eV.", "A label such as La1 counts that element's sites, in the structure's order.", "The formation energy is relative to double hcp La, ferromagnetic fcc Ni and fcc Ir.", "Our list of phases has no other structure of this formula, so none was compared."], "values": {"formation_energy_eV_per_atom": -0.683, "energy_above_hull_meV_per_atom": 12, "cohesive_energy_eV_per_atom": 5.81, "band_gap_eV": 0.0, "states_at_fermi_level_per_eV_per_atom": 0.52, "unenhanced_sommerfeld_coefficient_mJ_per_K2_per_mol_of_atoms": 1.24, "density_g_per_cm3": 9.76, "volume_Å3_per_atom": 25.9, "magnetic_order": "none", "formation_energy_with_spin_orbit_eV_per_atom": -0.648, "band_gap_with_spin_orbit_eV": 0.0, "states_at_fermi_level_with_spin_orbit_per_eV_per_atom": 0.5, "dimensions_of_bonding": 3, "is_polar": false, "nearest_neighbours_Å": {"La–Ir": 2.85, "La–Ni": 2.87}, "neighbours": {"La1": "5 Ir (2 at 2.85 to 2.86 and 3 at 3.36 to 3.41 Å), 1 Ni at 2.87 Å and 5 La at 3.60 to 3.92 Å", "La2": "5 Ir (3 at 2.86 to 2.88 and 2 at 3.35 to 3.43 Å), 1 Ni at 3.42 Å and 5 La at 3.60 to 3.92 Å", "Ni": "8 La (4 at 2.87 and 4 at 3.42 Å)", "Ir1": "8 La (4 at 2.86 and 4 at 3.39 Å)", "Ir2": "8 La (4 at 2.85 to 2.88 and 4 at 3.35 to 3.43 Å)"}, "lowest_mixture_of_other_formulas": [{"formula": "La5Ir3", "space_group": "P4/ncc", "share_of_atoms": 0.599, "formation_energy_eV_per_atom": -0.729, "structure_is_from": "the Materials Project"}, {"formula": "La4Ir3", "space_group": "I-43d", "share_of_atoms": 0.309, "formation_energy_eV_per_atom": -0.76, "structure_is_by_analogy": true}, {"formula": "La2Ni7", "space_group": "P6_3/mmc", "share_of_atoms": 0.092, "formation_energy_eV_per_atom": -0.257, "structure_is_from": "the Materials Project"}], "energy_above_that_mixture_meV_per_atom": 12}, "structure": {"cell": {"a": 8.984, "c": 8.983}, "sites": [["La", "8g", 0.057, 0.3071, 0.9313], ["La", "8g", 0.0576, 0.1954, 0.3218], ["Ni", "2a", 0, 0, 0], ["Ir", "2c", 0, 0.5, 0.25], ["Ir", "8g", 0.1295, 0.2518, 0.6265]], "relaxed_in": "r²SCAN", "before_relaxation": {"source": "a calculated one from the Alexandria database", "space_group": "I-4", "cell": {"a": 9.004, "c": 9.004}, "sites": [["La", "8g", 0.0591, 0.3096, 0.9336], ["La", "8g", 0.0599, 0.1932, 0.3194], ["Ni", "2a", 0, 0, 0], ["Ir", "2c", 0, 0.5, 0.25], ["Ir", "8g", 0.1288, 0.2515, 0.6266]]}}, "notes_on_the_results": {"notes": ["The relaxed crystal is itself among the listed phases, one from Alexandria.", "No lower state came from starting with parallel spins."]}, "run_times": {"relaxation_and_ground_state": ["The learned potential PET-OMat, first guess at the structure, which DFT may not use (14 atoms): 8 s on 4 vCPUs (Intel Xeon).", "Our DFT code, r²SCAN single point, 2 runs (14 atoms): 25 s (96 k-points, light settings) and 31 s (3×3×3 k-mesh, spin-polarised) on 4 vCPUs (AMD EPYC).", "Our DFT code, r²SCAN single point, 3 runs (14 atoms): from 15 s (96 k-points, spin-polarised, light settings) to 22 s (256 k-points) on 16 vCPUs (AMD EPYC), summing to 53 s.", "Our DFT code, r²SCAN relaxation (14 atoms, 108 k-points, 5 steps): 18 s on 16 vCPUs (AMD EPYC).", "Our DFT code, r²SCAN single point with band energies (14 atoms, 108 k-points, bands at 87 k-points): 32 s on 16 vCPUs (AMD EPYC).", "Our DFT code, r²SCAN single point with density of states (14 atoms, 4×4×4 k-mesh, 8×8×8 k-mesh for the density of states): 22 s on 16 vCPUs (AMD EPYC).", "Our DFT code, r²SCAN+SOC single point with density of states (14 atoms, 4×4×4 k-mesh, 8×8×8 k-mesh for the density of states): 72 s on 16 vCPUs (AMD EPYC).", "Together these used 57 vCPU-minutes."]}}